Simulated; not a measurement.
{"formula": "YbNiH3", "space_group": "Pm-3m", "property": "Bader charges", "method": {"name": "r²SCAN, with Bader's analysis of the density", "program": "our DFT code", "known_error": "In our tests on over 100 crystals, our DFT code's and VASP's mean charges of an element differed by 0.01 e in the median, and by about 0.3 e at most, in perchlorates, where our DFT code's match a calculation with all the electrons."}, "notes": ["A Bader charge is not an oxidation state: in a salt it's usually smaller, and in an alloy it also counts how the atoms share the space.", "Our own script averages the atoms' charges, and gives any maximum of the density on a bond between two like atoms of a non-metal or metalloid to those atoms.", "Electrons between the atoms, as in an electride, count as an atom's unless the density has a maximum there.", "The values leave out spin–orbit coupling.", "The remaining notes are on the crystal's structure and ground state.", "r²SCAN binds trivalent Yb too weakly, by about 0.6 eV for each Yb atom beyond its usual error, and divalent YbCl₂ by 0.4, in our tests against measurement. It also puts Yb's filled 4f levels too high, which narrows the gap of a compound of divalent Yb or closes it."], "caution": "The crystal's structure or ground state is in some doubt; see the notes after the results.", "values": {"mean_charges_e": {"Yb": 1.47, "Ni": -0.06, "H": -0.47}, "mean_basin_volumes_Å3": {"Yb": 14.4, "Ni": 12.1, "H": 5.3}}, "structure": {"cell": {"a": 3.487}, "sites": [["Yb", "1a", 0, 0, 0], ["Ni", "1b", 0.5, 0.5, 0.5], ["H", "3c", 0, 0.5, 0.5]], "relaxed_in": "r²SCAN", "starting_structure": "a calculated one from the Materials Project"}, "ground_state": {"method": "r²SCAN", "program": "our DFT code", "energy_above_hull_meV_per_atom": 13, "magnetic_order": "none"}, "notes_on_the_results": {"notes": ["The remaining notes are on the crystal's structure and ground state.", "Spin–orbit coupling takes the ground state's density of states at the Fermi level from 0.43 to 1.88 per eV per atom. So large a change may come from a sharp peak, and is then unreliable."]}, "run_times": {"this_property": ["Our DFT code, r²SCAN single point with Bader charges (5 atoms, 2,048 k-points): 7 s on 4 vCPUs (AMD EPYC)."]}}